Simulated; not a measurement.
{"formula": "K3Ho3PaS8", "space_group": "R-3m", "property": "relaxed structure and formation energy", "method": {"name": "r²SCAN+rVV10", "program": "our DFT code", "known_error": "On compounds of Pa to Cm in our tests, with or without rVV10, it missed over 50 measured formation enthalpies by 0.07 to 0.08 eV per atom and 147 volumes by 2.2% on average. Its competing phases and elements may have used any of our builds. Put on one zero, their energies agreed within 0.13 meV per atom in nine of ten, but about one magnetic run in fifty ended in another state."}, "notes": ["A learned potential took the relaxation's first steps, and DFT finished it. No distortion of lower symmetry was looked for, except any that an order of spins or orbitals brings, so the crystal may be unstable against one.", "The values with spin–orbit coupling rest on a further run, with no atom moved and the spins started along c. All the others leave it out. With Pa to Cm we haven't tested the coupling's effect on the formation energy against measurement, and it can differ much between functionals and between programs.", "The hull is built from a list of measured and predicted phases of these elements, in the same method. Most of those were relaxed by a learned potential and then loosely by DFT, which in a few left the potential's cell as it was.", "A label such as S1 counts that element's sites, in the structure's order.", "Our list of phases has no other structure of this formula, so none was compared.", "Few compounds of Pa have been made, so a missing competing phase is likelier than usual.", "Ho is calculated as trivalent, with its 4f electrons held in the core, so their moment and levels are left out. Its PAW file is pslibrary's, regenerated with an added f projector that was set by agreement with VASP.", "Holding 4f in the core leaves false steps in formation energy from one lanthanide to the next. The energy above the hull mostly cancels these steps. A frozen 4f shell overstates the lanthanides' contraction. In our r²SCAN tests against measured cells, insulators' volumes were typically 2% too large with Pr or Nd and 1 to 2% too small with Dy to Tm, against 0.5% too large with Y, La or Lu.", "A partly filled 5f shell has several states in r²SCAN, and a calculation can end in one that is up to 0.1 eV per atom above the lowest, with another gap and another ranking of the magnetic orders.", "The moments on protactinium are the spins alone, without the orbital moment, which opposes the spin and is usually as large or larger. The real moments on protactinium, and their order, may be quite different, or they may vanish.", "Protactinium has no stable isotope, so this crystal is radioactive.", "Its gap is called direct or indirect in the zone of the magnetic cell, which is twice as large as the crystal's primitive cell and folds its bands. r²SCAN puts the filled 5f levels of protactinium too high and the empty ones too low, so the real gap may be much wider than r²SCAN's.", "In our tests on compounds of Th, Pa and U, spin–orbit coupling's change in the formation energy was up to 0.08 eV per atom more positive in VASP than in our DFT code.", "Its values with spin–orbit coupling are our DFT code's without it, plus the changes that VASP finds in r²SCAN, since our DFT code can't add it with our PAW files that hold 4f electrons in the core.", "r²SCAN+rVV10 can choose the wrong magnetic order, or give one to a crystal that really has none."], "caution": "Some of these results are doubtful; see the notes after them.", "values": {"formation_energy_eV_per_atom": -2.132, "energy_above_hull_meV_per_atom": 21, "band_gap_eV": 0.57, "gap_is_direct": true, "least_direct_gap_eV": 0.57, "density_g_per_cm3": 4.49, "volume_Å3_per_atom": 27.09, "magnetic_order_without_4f_moments": "antiferromagnetic", "kind_of_order_is_decided_in_this_method": false, "net_moment_without_4f_moments_μB_per_formula_unit": 0.0, "formation_energy_with_spin_orbit_eV_per_atom": -2.12, "band_gap_with_spin_orbit_eV": 0.49, "dimensions_of_bonding": 3, "is_polar": false, "nearest_neighbours_Å": {"Ho–S": 2.73, "Pa–S": 2.74, "K–S": 3.18}, "neighbours": {"K": "6 S (2 at 3.18 and 4 at 3.19 Å) [KS₆ octahedron, angles 78 to 102°]", "Ho": "6 S (4 at 2.73 and 2 at 2.74 Å) [HoS₆ octahedron, angles 86 to 94°]", "Pa": "6 S at 2.74 Å [PaS₆ octahedron, angles 86 to 94°]", "S1": "3 Ho at 2.74 Å and 3 K at 3.18 Å", "S2": "2 Ho at 2.73 Å, 1 Pa at 2.74 Å and 2 K at 3.19 Å"}, "shortest_distances_of_other_pairs_Å": {"K–K": 4.0, "Ho–Ho": 4.0, "Ho–Pa": 4.0}, "lowest_mixture_of_other_formulas": [{"formula": "KHoS2", "space_group": "R-3m", "share_of_atoms": 0.8, "formation_energy_eV_per_atom": -2.208, "structure_is_from": "the Materials Project"}, {"formula": "PaS2", "space_group": "P-62m", "share_of_atoms": 0.2, "formation_energy_eV_per_atom": -1.935, "structure_is_by_analogy": true}], "energy_above_that_mixture_meV_per_atom": 21}, "structure": {"cell": {"a": 7.993, "c": 22.027}, "sites": [["K", "9d", 0.5, 0, 0.5], ["Ho", "9e", 0.5, 0, 0], ["Pa", "3a", 0, 0, 0], ["S", "6c", 0, 0, 0.2663], ["S", "18h", 0.1669, 0.8331, 0.0667]], "relaxed_in": "r²SCAN+rVV10", "before_relaxation": {"source": "a calculated one from the Alexandria database", "space_group": "R-3m", "cell": {"a": 8.052, "c": 22.424}, "sites": [["K", "9d", 0.5, 0, 0.5], ["Ho", "9e", 0.5, 0, 0], ["Pa", "3a", 0, 0, 0], ["S", "6c", 0, 0, 0.267], ["S", "18h", 0.1657, 0.8343, 0.0654]]}}, "notes_on_the_results": {"notes": ["Through its 6 S, Ho shares edges with 4 Ho and 2 Pa. Through its 6 S, Pa shares edges with 6 Ho. That count leaves out K.", "The formation energy is relative to bcc K, hcp Ho (taken without spin, though weak 5d moments would lower that metal by about 20 meV per atom in r²SCAN with 4f frozen), tetragonal Pa and orthorhombic S₈.", "The magnetic order is undecided, since the lowest states are too close to rank with confidence. The spins lie 8.0 Å or more apart and hardly couple, so they would be paramagnetic at all but the lowest temperatures.", "The gap depends on the order: in r²SCAN+rVV10 and on the same k-points, another state, with a net moment of 1.0 μB per formula unit, has a gap that is 0.06 eV narrower.", "In VASP's r²SCAN, the gap with spin–orbit coupling is 0.58 eV, against 0.67 eV without it. Spin–orbit coupling changes the gap by at most a third, and on average narrows the direct gaps by under a third of the least one, so the bands are taken not to be inverted by it. Its band edges weren't searched for again with spin–orbit coupling, so its gap with that may be too wide."]}, "run_times": {"relaxation_and_ground_state": ["The learned potential PET-OMat, first guess at the structure, which DFT may not use (15 atoms): 8 s on 4 vCPUs (AMD EPYC).", "Our DFT code, r²SCAN+rVV10 single point, 3 runs (15 atoms): from 12 s (50 k-points, light settings) to 28 s (25 k-points, spin-polarised) on 4 vCPUs (Intel Xeon), summing to 59 s.", "Our DFT code, r²SCAN+rVV10 single point, 7 runs (spin-polarised): from 8 s (15 atoms, 4×4×4 k-mesh, light settings) to 38 s (30 atoms, 64 k-points) on 16 vCPUs (Intel Xeon), summing to 2.4 min.", "Our DFT code, r²SCAN+rVV10 relaxation (15 atoms, 4×4×4 k-mesh, spin-polarised, 4 steps): 16 s on 16 vCPUs (Intel Xeon).", "Our DFT code, r²SCAN+rVV10 single point with band energies, 2 runs (30 atoms, 64 k-points, spin-polarised): 65 s (bands at 15 k-points) and 2.4 min (bands at 64 k-points) on 16 vCPUs (Intel Xeon)."]}}